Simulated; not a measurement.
{"property": "core-level binding energies and their shifts (XPS)", "surface": "Si(100)-(2×1), with one Cl on each dimer atom", "species": "acetone (acetone), after a reaction on the surface. Its O is bonded to 1 Si of the surface; 1 of its C is bonded to 1 Si of the surface. It has gone into one of the slab's bonds. Within the slab 1 Si–Si bond opened.", "structure_from": "r²SCAN+rVV10 in our DFT code relaxed it, after a search with a learned potential. That search was for the whole adsorbate and met this product on the way, so other products may lie lower, and the barrier to it wasn't calculated. In that functional it lies at -0.65 eV from the clean slab and the free adsorbate.", "series": ["Core levels of the products of the adsorption of aldehydes and ketones on Si(100)-(2×1), with one Cl on each dimer atom, changing the groups on the carbonyl", "Core levels of the products of the adsorption of acetone on Si(100), changing how the surface is ended"], "slab": "The slab was cut from the bulk crystal, with 7 atomic layers and an H-capped back. The lowest 2 layers and their H are held. Here its cell has 56 Si, 22 H, 8 Cl, 3 C and O in all, on 1.18 nm², which makes 0.85 of the added species per nm².", "definition": "A binding energy is the energy that takes one electron out of that atom's core shell, with the other electrons relaxed and the nuclei held, as in the main line of an X-ray photoelectron spectrum (XPS). It counts from the clean face's vacuum level, with the substrate's own lines held where they are on the clean face, as spectra are aligned in practice. A measured spectrum counts from the sample's Fermi level, and so lies several eV lower, so it's the distances between the lines here, the substrate's included, that compare with one. A shift is this line less the other, so that a positive one is a higher binding energy. Its initial-state part is the change in the depth of the shell's Kohn–Sham level without a hole, and its final-state part is the rest, which is negative where the hole is better screened. Satellites, multiplets and vibrations are left out.", "method": "Plane-wave PAW DFT in VASP 6.6.1, in r²SCAN, HSE06 and PBEsol, all on that one structure, with a cutoff of 450 eV, real-space projectors, Gaussian smearing of 0.05 eV, a shifted 2×2 mesh, and the Coulomb kernel cut off across the vacuum. The PAW files are Si_GW, H, Cl_GW, C and O. Each energy is the difference of two self-consistent total energies, with and without the hole (ΔSCF). The hole is spherical and has no spin, and the rest of the core is frozen. The runs have no spin. The electron leaves the slab. Our own classical correction turns the thin slab, with a hole in every cell, into a thick solid with one hole. It treats the hole as a charge in a layered dielectric (after Komsa and Pasquarello, Phys. Rev. Lett. 110, 095505, 2013), whose permittivity is the slab's own answer to a field in r²SCAN. With a hole the bands' fillings are held, with few or no empty bands, so VASP's warnings of too few bands and of their order are expected. The energy is minimised until a step gains under 3 meV, or for at most 16 steps (twice, if those still gain over 30), in PBEsol from the ground state's orbitals, and then in each other functional from the last one's. That aims at the state which grows out of the ground state, though where the hole pulls an empty level down, electrons can drift into it. HSE06 took one point of that mesh, plus r²SCAN's change from there to the whole mesh. Charges are Bader's, from critic2, and count the hole's own. They're only a rough guide to a shift, since a hole makes its atom's basin swell, and the border between two atoms of one element moves easily. So a species' gain of Bader electrons overstates what the hole draws from the slab, most of all where its atom is bonded to the surface. A bond here is a distance within about 0.4 Å of the sum of two covalent radii.", "scale": "The calculation gives only differences, so each functional is made to match one measured line of each element, which no shift depends on: O 1s at 539.9 eV in H2O gas (as given by Ozaki et al., 2016); C 1s at 290.84 eV in CH4 gas (as given by Wang and Chong, 2025); Si 2p3/2 at 107.1 eV in SiH4 gas (our estimate from the 107.3 eV that Ozaki et al., 2016 give for Si 2p, which we take for the doublet's centre).", "known_errors": "Our lab check was on bare and ended faces of Si, Ge, diamond and SiC, small organic molecules on Si and Ge, and bare III–V faces. r²SCAN missed 31 measured shifts between two lines of one element in one sample by 0.12 eV on average, or 25% of their mean size (HSE06 by 0.12 eV and PBEsol by 0.14 eV), and by 0.6 at most, and had the right sign in 24 of the 25 of 0.2 eV or more. It missed 6 distances between lines of unlike elements by 0.17 eV on average, or 0.06% (HSE06 by 0.16 eV and PBEsol by 0.24 eV), and by 0.3 at most. In a change of those from one species or surface to another it missed by 0.23 eV, or 25% of the changes' mean size. That met our own marks. On the molecules by which we chose the PAW files, r²SCAN's shifts differed on average from those of all-electron PySCF, whose whole core relaxes, by 0.03 eV for O (2%; 8 molecules; 0.05 eV in the final-state part alone), 0.05 eV for C (1%; 10 molecules; 0.03 eV in the final-state part alone) and 0.18 eV for Si (7%; 6 molecules; 0.11 eV in the final-state part alone). In tests on a few insulators and semiconductors, a line moved by 0.03 eV on average and 0.16 at most with the holes twice as far apart, at the same coverage (21 holes, in PBEsol); by 0.03 eV on average and 0.10 at most with a thicker slab (9 holes, in PBEsol); by 0.01 eV on average and 0.08 at most with a finer k-mesh (15 holes, in PBEsol); by 0.03 eV on average and 0.13 at most with a cutoff of 600 eV and exact projectors (9 holes, in r²SCAN). No shift of a surface species from a free molecule was checked against measurements, and such a one also has the error of the face's vacuum level. The lines are for this coverage, and include the field of the species in the other cells. In three PBEsol tests outside metals, a quarter of the coverage moved a line by 0.14 to 0.37 eV, or 14 to 27% of the species' change to the vacuum level. A line also depends on its structure: bonds 0.02 Å shorter moved one molecule's Hf 4f by 0.22 eV.", "substrate": {"about": "Its own lines are of a hole on one atom near the clean slab's middle, which is only 6 Å under its outermost atoms, moved by their initial-state shifts to the mean of that element's atoms there.", "binding_energy_eV": {"Si 2p3/2": {"r²SCAN": 104.93, "HSE06": 105.07, "PBEsol": 105.01}}, "standard_deviation_of_those_atoms'_levels_in_r²SCAN_eV": {"Si": 0.14}, "electronic_permittivity_in_the_slab's_middle_in_r²SCAN": 11.8, "change_of_the_vacuum_level_from_the_clean_face's_in_r²SCAN_eV": -0.45}, "lines": [{"line": "O 1s", "atom": "O1", "which_is": "O in C3H6O, bonded to C, and to Si of the surface", "atoms_like_it_with_itself": 1, "bond_lengths_ang": {"C": [1.45], "surface Si": [1.64]}, "height_over_the_clean_face's_outermost_heavy_atom_ang": -1.1, "binding_energy_eV": {"r²SCAN": 537.11, "HSE06": 537.11, "PBEsol": 537.16}, "shifts": [{"from": "free acetone's O bonded to C", "eV": {"r²SCAN": -0.67, "HSE06": -0.68, "PBEsol": -0.73}, "initial-state_part_in_r²SCAN_eV": 1.96, "final-state_part_in_r²SCAN_eV": -2.63}], "in_r²SCAN": {"bader_charge_without_and_with_the_hole_e": [-1.39, -0.83], "species'_gain_of_bader_electrons_with_the_hole": 0.33, "correction_for_the_hole's_images_already_included_eV": 2.58}}, {"line": "C 1s", "atom": "C2", "which_is": "C in C3H6O, bonded to O and 2 C, and to Si of the surface", "atoms_like_it_with_itself": 1, "bond_lengths_ang": {"O": [1.45], "C": [1.51, 1.52], "surface Si": [1.9]}, "height_over_the_clean_face's_outermost_heavy_atom_ang": -0.3, "binding_energy_eV": {"r²SCAN": 291.1, "HSE06": 291.22, "PBEsol": 291.14}, "shifts": [{"from": "free acetone's C bonded to O and 2 C", "eV": {"r²SCAN": -2.6, "HSE06": -2.61, "PBEsol": -2.56}, "initial-state_part_in_r²SCAN_eV": 0.31, "final-state_part_in_r²SCAN_eV": -2.91}], "in_r²SCAN": {"bader_charge_without_and_with_the_hole_e": [-0.16, -0.85], "species'_gain_of_bader_electrons_with_the_hole": 0.4, "correction_for_the_hole's_images_already_included_eV": 2.66}}, {"line": "C 1s", "atom": "C3", "which_is": "C in C3H6O, bonded to 3 H and C", "atoms_like_it_with_itself": 2, "bond_lengths_ang": {"H": [1.09, 1.09, 1.09], "C": [1.52]}, "height_over_the_clean_face's_outermost_heavy_atom_ang": 0.7, "binding_energy_eV": {"r²SCAN": 289.75, "HSE06": 289.78, "PBEsol": 289.7}, "shifts": [{"from": "free acetone's C bonded to 3 H and C", "eV": {"r²SCAN": -1.38, "HSE06": -1.39, "PBEsol": -1.43}, "initial-state_part_in_r²SCAN_eV": 0.51, "final-state_part_in_r²SCAN_eV": -1.89}], "in_r²SCAN": {"bader_charge_without_and_with_the_hole_e": [0.0, -1.14], "species'_gain_of_bader_electrons_with_the_hole": 0.24, "range_of_the_like_atoms'_initial-state_shifts_from_this_one_eV": [0.0, 0.18], "correction_for_the_hole's_images_already_included_eV": 2.86}}, {"line": "Si 2p3/2", "atom": "Si4", "which_is": "surface Si bonded to Cl and 2 Si, and to C of the species", "atoms_like_it_with_itself": 1, "bond_lengths_ang": {"Cl": [2.06], "Si": [2.33, 2.41], "species C": [1.9]}, "height_over_the_clean_face's_outermost_heavy_atom_ang": -1.7, "binding_energy_eV": {"r²SCAN": 105.88, "HSE06": 106.02, "PBEsol": 105.85}, "shifts": [{"from": "the substrate's own line", "eV": {"r²SCAN": 0.96, "HSE06": 0.95, "PBEsol": 0.85}, "initial-state_part_in_r²SCAN_eV": 0.55, "final-state_part_in_r²SCAN_eV": 0.41}], "in_r²SCAN": {"bader_charge_without_and_with_the_hole_e": [1.31, 0.19], "correction_for_the_hole's_images_already_included_eV": 2.5}}, {"line": "Si 2p3/2", "atom": "Si5", "which_is": "surface Si bonded to Cl and 2 Si, and to O of the species", "atoms_like_it_with_itself": 1, "bond_lengths_ang": {"Cl": [2.04], "Si": [2.32, 2.38], "species O": [1.64]}, "height_over_the_clean_face's_outermost_heavy_atom_ang": -1.9, "binding_energy_eV": {"r²SCAN": 106.44, "HSE06": 106.57, "PBEsol": 106.35}, "shifts": [{"from": "the substrate's own line", "eV": {"r²SCAN": 1.51, "HSE06": 1.5, "PBEsol": 1.34}, "initial-state_part_in_r²SCAN_eV": 0.94, "final-state_part_in_r²SCAN_eV": 0.57}], "in_r²SCAN": {"bader_charge_without_and_with_the_hole_e": [1.43, 0.65], "correction_for_the_hole's_images_already_included_eV": 2.48}}], "agreement_of_the_functionals": {"shifts_whose_sign_they_agree_on": 5, "shifts_whose_sign_they_disagree_on": 0, "their_mean_span": "0.09 eV, or 6% of the shifts' mean size"}, "clean_face's_top_atoms'_binding_energies_in_r²SCAN_eV": ["Si bonded to Cl and 3 Si, 1.9 Å deep: 105.80", "Si bonded to 4 Si, 3.2 Å deep: 104.85"], "structure": {"about": "In Å, with z along the outward normal. The atoms with lines are numbered, and the rest of the species and the slab's nearest atoms follow.", "cell_ang": [[10.872, 0.0, 0.0], [0.0, 10.872, 0.0], [0.0, 0.0, 23.0]], "atoms": ["O1 0.00 0.00 0.00", "C2 -1.21 0.26 0.75", "C3 -0.89 1.30 1.82", "Si4 -2.25 1.01 -0.65", "Si5 0.52 -1.34 -0.79", "C -1.74 -0.98 1.42", "H -1.02 -1.35 2.15", "H -2.69 -0.77 1.92", "H -1.92 -1.79 0.70", "H -1.76 1.46 2.45", "H -0.59 2.25 1.40", "H -0.06 0.92 2.43", "Cl 1.23 -2.61 0.64", "Cl -3.89 1.76 0.36", "Si 2.00 -0.14 -2.12", "Si -3.47 -0.33 -2.12", "Si -0.85 -2.80 -2.06", "Si -0.81 2.46 -1.93", "Cl 0.86 4.18 1.06", "Si -2.64 -3.79 -0.89", "Cl -2.10 -4.43 1.01", "Cl -5.08 -1.63 1.00", "Si -4.40 -2.11 -0.89", "Si 1.09 3.41 -0.85", "Si 2.80 1.68 -0.85", "Cl 3.25 1.19 1.11"]}, "run_times": ["the ground state of a slab in VASP, in PBEsol and then r²SCAN, with its answer to a field (90 atoms): 694 s on 16 vCPUs (AMD EPYC).", "the ground state of a slab in VASP, in PBEsol and then r²SCAN and then HSE06 (90 atoms): 764 s on 16 vCPUs (AMD EPYC).", "a core hole of a slab in VASP, in PBEsol and then r²SCAN, 5 runs (90 atoms): 216 to 398 s each on 16 vCPUs (AMD EPYC, Intel Xeon).", "a core hole of a slab in VASP, in PBEsol and then r²SCAN and then HSE06, 5 runs (90 atoms): 373 to 620 s each on 16 vCPUs (AMD EPYC, Intel Xeon)."]}